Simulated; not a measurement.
{"formula": "RbMnSe2", "space_group": "I-4m2", "property": "relaxed structure and formation energy", "method": {"name": "r²SCAN+rVV10", "program": "dft"}, "notes": ["A learned potential took the relaxation's first steps, and DFT finished it. No distortion of lower symmetry was looked for, except any that an order of spins or orbitals brings, so the crystal may be unstable against one.", "The hull is built from a list of measured and predicted phases of these elements, in the same method. Most of those were relaxed by a learned potential and then loosely by DFT, which in a few left the potential's cell as it was.", "In our tests the cohesive energies of 22 transition metals missed by 0.4 eV per atom on average, and a compound carries its elements' errors in proportion.", "The states at the Fermi level are averaged over about 0.1 eV.", "The formation energy is relative to bcc Rb, antiferromagnetic δ-Mn (lower in r²SCAN+rVV10 than its usual form) and trigonal Se.", "A real form can lie above another if it is made at high pressure or temperature. DFT can also misrank two forms, as r²SCAN puts rutile above anatase, and hcp Co above bcc.", "Without a U, r²SCAN+rVV10 can turn an insulating sulfide or selenide with moments into a metal, as r²SCAN did GaV₄S₈ in our tests, though most such metals had no gap in HSE06 either.", "r²SCAN+rVV10 can give a metal moments that are too large, or that the real one lacks, and can choose the wrong order."], "caution": "Some of these results are doubtful; see the notes after them.", "structure": {"cell": {"a": 3.929, "c": 14.347}, "sites": [["Rb", "2a", 0, 0, 0], ["Mn", "2c", 0, 0.5, 0.25], ["Se", "4e", 0, 0, 0.3516]], "relaxed_in": "r²SCAN+rVV10", "before_relaxation": {"source": "a calculated one from the Materials Project", "space_group": "I-4m2", "cell": {"a": 4.044, "c": 14.134}, "sites": [["Rb", "2a", 0, 0, 0], ["Mn", "2c", 0, 0.5, 0.25], ["Se", "4e", 0, 0, 0.3474]]}}, "values": {"formation_energy_eV_per_atom": -0.974, "energy_above_hull_meV_per_atom": 130, "cohesive_energy_eV_per_atom": 3.4, "band_gap_eV": 0.0, "states_at_fermi_level_per_eV_per_atom": 0.42, "unenhanced_sommerfeld_coefficient_mJ_per_K2_per_mol_of_atoms": 0.98, "density_g_per_cm3": 4.47, "volume_Å3_per_atom": 27.68, "magnetic_order": "ferromagnetic", "kind_of_order_is_decided_in_this_method": true, "net_moment_μB_per_formula_unit": 4.0, "dimensions_of_bonding": 3, "is_polar": false, "nearest_neighbours_Å": {"Mn–Se": 2.45, "Rb–Se": 3.5}, "neighbours": {"Rb": "8 Se at 3.50 Å [RbSe₈ cube]", "Mn": "4 Se at 2.45 Å [MnSe₄ tetrahedron]", "Se": "2 Mn at 2.45 Å (107° apart) and 4 Rb at 3.50 Å"}, "shortest_distances_of_other_pairs_Å": {"Rb–Rb": 3.93, "Mn–Mn": 3.93}, "lowest_mixture_of_other_formulas": [{"formula": "Rb2Mn3Se4", "space_group": "Ibam", "share_of_atoms": 0.75, "formation_energy_eV_per_atom": -1.199, "structure_is_from": "the Materials Project"}, {"formula": "Rb2Se5", "space_group": "P2_12_12_1", "share_of_atoms": 0.146, "formation_energy_eV_per_atom": -0.71, "structure_is_from": "the Materials Project"}, {"formula": "Rb2Se3", "space_group": "Cmc2_1", "share_of_atoms": 0.104, "formation_energy_eV_per_atom": -0.967, "structure_is_from": "the Materials Project"}], "energy_above_that_mixture_meV_per_atom": 130}, "notes_on_the_results": {"notes": ["Through its 4 Se, Mn shares corners with 4 Mn (Mn–Se–Mn 107°). That count leaves out Rb.", "Another structure of this formula, one built by analogy with a form of RbFeSe₂, in space group C2/c, lies 46 meV per atom below the crystal. That structure has a formation energy of −1.021 eV per atom and 30.5 Å³ per atom, and is listed with 8 atoms in its primitive cell. On its own mesh of k-points, that structure's gap is 0.3 eV in r²SCAN+rVV10 (a full calculation may find another magnetic order, and a gap that differs by about 1 eV).", "The relaxed crystal is itself among the listed phases, one from the Materials Project, and the Materials Project or the COD lists a sample in its space group.", "The Mn ions lie on a symmetry axis and, by a rough count from the net moment, may have their d level partly filled, and no run started from a Jahn–Teller distortion that alternates from ion to ion. So r²SCAN+rVV10 could have missed a gap that needs such a distortion, or an order of the orbitals or charges."], "on_the_method": {"known_error": "On compounds with a large volume per atom in our tests, it missed measured formation enthalpies by 0.06 eV per atom and volumes by 1.7% on average. Its competing phases and elements may have used any of our builds. Put on one zero, their energies agreed within 0.13 meV per atom in nine of ten, but about one magnetic run in fifty ended in another state."}}, "run_times": {"relaxation_and_ground_state": ["r²SCAN+rVV10 single point, 5 runs (spin-polarised): from 8 s (4 atoms, 100 k-points) to 14 s (4 atoms, 400 k-points, light settings) on 4 vCPUs (AMD EPYC), summing to 56 s.", "r²SCAN+rVV10 single point, 5 runs (spin-polarised): from 8 s (8 atoms, 200 k-points, light settings) to 52 s (16 atoms, 576 k-points) on 16 vCPUs (AMD EPYC), summing to 1.7 min.", "r²SCAN+rVV10 relaxation, 4 runs (spin-polarised): from 14 s (4 atoms, 400 k-points, 6 steps) to 42 s (4 atoms, 1,944 k-points, 5 steps) on 16 vCPUs (AMD EPYC), summing to 1.9 min.", "r²SCAN+rVV10 single point (8 atoms, 36 k-points, spin-polarised): 11 s on 4 vCPUs (AMD EPYC).", "r²SCAN+rVV10 single point (8 atoms, 392 k-points, spin-polarised): 16 s on 16 vCPUs (AMD EPYC).", "r²SCAN+rVV10 relaxation, 2 runs (8 atoms, spin-polarised, 5 steps): 15 s (196 k-points) and 31 s (392 k-points) on 16 vCPUs.", "r²SCAN+rVV10 single point with band energies, 2 runs (4 atoms, 2,304 k-points, spin-polarised): 17 s (bands at 19 k-points) and 22 s (bands at 184 k-points) on 16 vCPUs (AMD EPYC).", "Together these used 90 vCPU-minutes."]}}